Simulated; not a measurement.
{"formula": "Cs5Nb2S4Cl9", "space_group": "Immm", "property": "infrared spectrum", "method": {"name": "r²SCAN+rVV10, from the harmonic vibrations at Γ and the Born charges, with the response to a field in r²SCAN", "program": "dft", "known_error": "In our tests of r²SCAN on 200 measured infrared and Raman lines of 41 crystals, half of the frequencies were within 1.6% and nine in ten within 7%, soft ones worst, but no intensity was compared with a measurement."}, "notes": ["By symmetry, the optical modes are 9Ag + 5B1g + 6B2g + 7B3g, seen in Raman spectra alone; 9B1u + 9B2u + 8B3u, seen in infrared spectra alone; and 4Au, seen in neither.", "Only a few kinds of bond are examined in naming a mode's motion, so it may also stretch others.", "The lines are at their harmonic, transverse frequencies. Stability away from Γ wasn't calculated. Intensities are areas, averaged over directions and for a mole of the formula as it's written. A relative one has the largest as 100, and is null where symmetry forbids the line. Brackets give the direction of the field that is absorbed. Only the main shares of the kinetic energy are given.", "The remaining notes are on the crystal's structure and ground state.", "The gap in r²SCAN+rVV10 is typically 20 to 30% too narrow, by our tests."], "caution": "Some of these results are doubtful; see the notes after them.", "values": {"infrared_active_lines": 26, "strongest_line_cm-1": 261, "its_intensity_km_per_mol": 249, "total_intensity_km_per_mol": 1773, "highest_polar_longitudinal_frequency_cm-1": 592, "lines": [{"frequency_cm-1": 28, "symmetry": "B3u (∥ a)", "relative_intensity": 1, "raman_active": false, "kinetic_energy": "Cs 76%, Cl 17%"}, {"frequency_cm-1": 30, "symmetry": "B2u (∥ b)", "relative_intensity": 0, "raman_active": false, "kinetic_energy": "Cs 53%, Cl 22%, S 17%"}, {"frequency_cm-1": 48, "symmetry": "Au", "relative_intensity": null, "raman_active": false, "kinetic_energy": "Cs 98%"}, {"frequency_cm-1": 49, "symmetry": "B1u (∥ c)", "relative_intensity": 0, "raman_active": false, "kinetic_energy": "Cs 85%"}, {"frequency_cm-1": 52, "symmetry": "B1g", "relative_intensity": null, "raman_active": true, "kinetic_energy": "Cs 86%"}, {"frequency_cm-1": 54, "symmetry": "B3g", "relative_intensity": null, "raman_active": true, "kinetic_energy": "Cs 99%"}, {"frequency_cm-1": 54, "symmetry": "B2g", "relative_intensity": null, "raman_active": true, "kinetic_energy": "Cs 70%, Cl 21%"}, {"frequency_cm-1": 59, "symmetry": "Ag", "relative_intensity": null, "raman_active": true, "kinetic_energy": "Cs 97%"}, {"frequency_cm-1": 60, "symmetry": "B2u (∥ b)", "relative_intensity": 4, "raman_active": false, "kinetic_energy": "Cs 85%"}, {"frequency_cm-1": 61, "symmetry": "B1g", "relative_intensity": null, "raman_active": true, "kinetic_energy": "Cl 52%, S 35%"}, {"frequency_cm-1": 63, "symmetry": "B3g", "relative_intensity": null, "raman_active": true, "kinetic_energy": "Cs 95%"}, {"frequency_cm-1": 63, "symmetry": "B3u (∥ a)", "relative_intensity": 28, "raman_active": false, "kinetic_energy": "Cs 54%, Nb 17%, S 15%"}, {"frequency_cm-1": 65, "symmetry": "B1u (∥ c)", "relative_intensity": 3, "raman_active": false, "kinetic_energy": "Cs 95%"}, {"frequency_cm-1": 68, "symmetry": "B2g", "relative_intensity": null, "raman_active": true, "kinetic_energy": "Cl 49%, Cs 29%"}, {"frequency_cm-1": 71, "symmetry": "Ag", "relative_intensity": null, "raman_active": true, "kinetic_energy": "Cs 97%"}, {"frequency_cm-1": 80, "symmetry": "B2u (∥ b)", "relative_intensity": 19, "raman_active": false, "kinetic_energy": "Cs 77%"}, {"frequency_cm-1": 84, "symmetry": "B3u (∥ a)", "relative_intensity": 22, "raman_active": false, "kinetic_energy": "Cl 85%"}, {"frequency_cm-1": 84, "symmetry": "B1u (∥ c)", "relative_intensity": 33, "raman_active": false, "kinetic_energy": "Cs 56%, Cl 17%, Nb 16%"}, {"frequency_cm-1": 92, "symmetry": "B3g", "relative_intensity": null, "raman_active": true, "kinetic_energy": "Cl 52%, Nb 30%"}, {"frequency_cm-1": 102, "symmetry": "B2u (∥ b)", "relative_intensity": 19, "raman_active": false, "kinetic_energy": "Cl 92%"}, {"frequency_cm-1": 111, "symmetry": "Au", "relative_intensity": null, "raman_active": false, "kinetic_energy": "Cl 98%"}, {"frequency_cm-1": 113, "symmetry": "B3u (∥ a)", "relative_intensity": 8, "raman_active": false, "kinetic_energy": "Cl 92%"}, {"frequency_cm-1": 117, "symmetry": "B2u (∥ b)", "relative_intensity": 29, "raman_active": false, "kinetic_energy": "Cl 60%, Cs 23%"}, {"frequency_cm-1": 118, "symmetry": "B1u (∥ c)", "relative_intensity": 22, "raman_active": false, "kinetic_energy": "Cl 92%"}, {"frequency_cm-1": 128, "symmetry": "B2g", "relative_intensity": null, "raman_active": true, "kinetic_energy": "Cl 92%"}, {"frequency_cm-1": 140, "symmetry": "B3g", "relative_intensity": null, "raman_active": true, "kinetic_energy": "Cl 56%, S 22%, Nb 19%"}, {"frequency_cm-1": 147, "symmetry": "Ag", "relative_intensity": null, "raman_active": true, "kinetic_energy": "Cl 89%"}, {"frequency_cm-1": 149, "symmetry": "B1g", "relative_intensity": null, "raman_active": true, "kinetic_energy": "Cl 54%, S 45%"}, {"frequency_cm-1": 150, "symmetry": "B1u (∥ c)", "relative_intensity": 4, "raman_active": false, "kinetic_energy": "Cl 97%"}, {"frequency_cm-1": 152, "symmetry": "Ag", "relative_intensity": null, "raman_active": true, "kinetic_energy": "Cl 90%"}, {"frequency_cm-1": 160, "symmetry": "B2u (∥ b)", "relative_intensity": 48, "raman_active": false, "kinetic_energy": "S 42%, Nb 33%, Cl 23%"}, {"frequency_cm-1": 163, "symmetry": "B3u (∥ a)", "relative_intensity": 10, "raman_active": false, "kinetic_energy": "Cl 79%"}, {"frequency_cm-1": 178, "symmetry": "Au", "relative_intensity": null, "raman_active": false, "kinetic_energy": "Cl 96%"}, {"frequency_cm-1": 184, "symmetry": "B1u (∥ c)", "relative_intensity": 26, "raman_active": false, "kinetic_energy": "Cl 82%"}, {"frequency_cm-1": 185, "symmetry": "B2g", "relative_intensity": null, "raman_active": true, "kinetic_energy": "Cl 51%, S 32%, Nb 17%"}, {"frequency_cm-1": 188, "symmetry": "B1g", "relative_intensity": null, "raman_active": true, "kinetic_energy": "Cl 84%, S 15%"}, {"frequency_cm-1": 189, "symmetry": "B3g", "relative_intensity": null, "raman_active": true, "kinetic_energy": "Cl 86%"}, {"frequency_cm-1": 194, "symmetry": "Ag", "relative_intensity": null, "raman_active": true, "kinetic_energy": "Cl 91%", "motion": "stretches Nb–Cl"}, {"frequency_cm-1": 201, "symmetry": "B2u (∥ b)", "relative_intensity": 2, "raman_active": false, "kinetic_energy": "Cl 84%"}, {"frequency_cm-1": 205, "symmetry": "B3g", "relative_intensity": null, "raman_active": true, "kinetic_energy": "Cl 99%"}, {"frequency_cm-1": 206, "symmetry": "B1u (∥ c)", "relative_intensity": 4, "raman_active": false, "kinetic_energy": "Cl 97%", "motion": "stretches Nb–Cl"}, {"frequency_cm-1": 215, "symmetry": "B2g", "relative_intensity": null, "raman_active": true, "kinetic_energy": "Cl 82%, S 17%", "motion": "stretches Nb–Cl"}, {"frequency_cm-1": 217, "symmetry": "Ag", "relative_intensity": null, "raman_active": true, "kinetic_energy": "Cl 72%, Nb 17%"}, {"frequency_cm-1": 219, "symmetry": "B2u (∥ b)", "relative_intensity": 89, "raman_active": false, "kinetic_energy": "Cl 78%, S 17%", "motion": "stretches Nb–Cl"}, {"frequency_cm-1": 222, "symmetry": "B3u (∥ a)", "relative_intensity": 43, "raman_active": false, "kinetic_energy": "Cl 85%", "motion": "stretches Nb–Cl"}, {"frequency_cm-1": 232, "symmetry": "Au", "relative_intensity": null, "raman_active": false, "kinetic_energy": "S 95%", "motion": "turns S₂ groups"}, {"frequency_cm-1": 261, "symmetry": "B1u (∥ c)", "relative_intensity": 100, "raman_active": false, "kinetic_energy": "Cl 75%, S 21%", "motion": "stretches Nb–Cl"}, {"frequency_cm-1": 286, "symmetry": "B1g", "relative_intensity": null, "raman_active": true, "kinetic_energy": "S 99%", "motion": "turns S₂ groups"}, {"frequency_cm-1": 293, "symmetry": "Ag", "relative_intensity": null, "raman_active": true, "kinetic_energy": "S 51%, Cl 43%"}, {"frequency_cm-1": 306, "symmetry": "B1u (∥ c)", "relative_intensity": 73, "raman_active": false, "kinetic_energy": "Nb 51%, S 44%", "motion": "stretches Nb–S"}, {"frequency_cm-1": 309, "symmetry": "B3g", "relative_intensity": null, "raman_active": true, "kinetic_energy": "S 49%, Nb 47%", "motion": "stretches Nb–S and Nb–Cl"}, {"frequency_cm-1": 314, "symmetry": "B2g", "relative_intensity": null, "raman_active": true, "kinetic_energy": "Nb 64%, S 32%", "motion": "stretches Nb–S"}, {"frequency_cm-1": 330, "symmetry": "Ag", "relative_intensity": null, "raman_active": true, "kinetic_energy": "Nb 62%, S 29%", "motion": "stretches Nb–S and Nb–Cl"}, {"frequency_cm-1": 341, "symmetry": "B2u (∥ b)", "relative_intensity": 29, "raman_active": false, "kinetic_energy": "S 76%, Nb 23%", "motion": "stretches Nb–S"}, {"frequency_cm-1": 353, "symmetry": "B3u (∥ a)", "relative_intensity": 54, "raman_active": false, "kinetic_energy": "Nb 53%, S 45%", "motion": "stretches Nb–S"}, {"frequency_cm-1": 590, "symmetry": "B3u (∥ a)", "relative_intensity": 42, "raman_active": false, "kinetic_energy": "S 99%", "motion": "stretches S–S"}, {"frequency_cm-1": 600, "symmetry": "Ag", "relative_intensity": null, "raman_active": true, "kinetic_energy": "S 99%", "motion": "stretches S–S"}]}, "structure": {"cell": {"a": 7.167, "b": 10.336, "c": 16.25}, "sites": [["Cs", "2a", 0, 0, 0], ["Cs", "8l", 0, 0.2798, 0.3369], ["Nb", "4j", 0.5, 0, 0.4106], ["S", "8n", 0.2475, 0.4029, 0], ["Cl", "2b", 0, 0.5, 0.5], ["Cl", "8l", 0, 0.254, 0.1295], ["Cl", "8m", 0.2596, 0, 0.2962]], "relaxed_in": "r²SCAN+rVV10", "starting_structure": "a calculated one from the Materials Project"}, "ground_state": {"method": "r²SCAN+rVV10", "program": "dft", "energy_above_hull_meV_per_atom": 0, "magnetic_order": "none"}, "notes_on_the_results": {"notes": ["The second strongest line, at 219 cm⁻¹, is 89% as strong as the strongest, so a small error could make them change places.", "The Born charges, as means over directions and each element's atoms, are 1.37 for Cs, 2.19 for Nb, −0.28 for S and −1.12 for Cl. A line's dipole needn't follow from the mean Born charges, since their principal values run from 1.07 to 1.86 for Cs, from −0.89 to 0.24 for S and from −1.93 to −0.66 for Cl."]}, "run_times": {"this_property": ["r²SCAN+rVV10 finite-difference Γ-point phonons with their ground state (20 atoms, 24 k-points): 2.0 min on 16 vCPUs (AMD EPYC).", "r²SCAN DFPT permittivity and Born charges with their ground state (20 atoms, 24 k-points, further k-points of its own for the field's response): 22 s on 16 vCPUs (AMD EPYC).", "Together these used 37 vCPU-minutes."]}}